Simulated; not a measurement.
{"film": "amorphous In–Ga–Mg oxide (In:Ga:Mg = 1:1:1)", "defect": "a proton", "series": "Protons in whole cells of amorphous oxides, from film to film", "method": "Plane-wave PAW DFT in our DFT code, at the one k-point (¼, ¼, ¼) and at the film's own fixed lattice. r²SCAN found the structures, with the middle of a smooth cutoff at 330 eV in the searches and then at 540 eV. HSE06, DD-PBE0 and HISS are single points at those structures, at 510 eV. DD-PBE0 has 1/ε∞ = 0.3 of exact exchange, by the film's calculated ε∞, and HISS is a double range-separated hybrid. An even number of electrons was relaxed without spin, and then tested for a lower magnetic state in r²SCAN, but not in the hybrids. \"HSE06, relaxed\" has each structure converged again in HSE06. The search alone was at the k-point (½, ½, ½). A site is named by the metals about its O in the perfect film. The proton was relaxed from three starts on every O, and from more on the lower ones, with no anneal of the film. The hydride was relaxed in holes throughout the cell, and again about the lowest. A minimum or a hop wasn't kept if its atoms that move over 0.5 Å are 20 or more, and form a chain across the cell, and so join their own images. A glass can relax for good when it's disturbed. So at low or limiting minima the defect was undone and the film relaxed, and any gain of over 0.05 eV was added back there, and at each minimum that is nearer to that film than to the first. That test can miss a gain, so a low site may still owe some of its depth to one. It can also find a gain that a form hadn't taken, which puts that form too high. At −1, H was also searched throughout the cell as a hydroxyl beside two electrons that metals trap, mostly by drawing two metals together as the O between them made way, or by making room for a lone pair on any Sn, Sb or Ge. That search was at (¼, ¼, ¼), and passed over any form whose undoing left the glass itself lower. Each such form has its own correction for images. It had no hops, so how fast it arises is unknown. The table's energies are r²SCAN single points at 540 eV on the search's structures. An O's lowest minimum may also be one that the search for hops came upon, and the low sites were searched hardest. The cell's lowest were relaxed again at 540 eV. A formation energy has the Fermi level at the same method's conduction edge, with the atoms at rest, counts O from ½O₂ and H from ½H₂, and has Kumagai and Oba's correction for a charge's images, as the mean over the cell's converged structures at that charge. The level is the Fermi level at which the lowest forms that were found at the two charges tie, wherever they lie in the cell. It's counted from that edge, so one in the gap is negative. Lengths, charges and harmonic wavenumbers are r²SCAN's. A metal counts as bonded to O and to H within 2.65 and 2.45 Å for In, 2.35 and 2.2 Å for Ga and 2.65 and 2.45 Å for Mg. A bond to O is broken or made if it passes that by 0.15 Å on both sides.", "film's_making": "The film is modelled by 6 cubic and periodic cells of 154 atoms, with no surface and no hydrogen of their own. They're fully oxidised (In at +3, Ga at +3, Mg at +2), so no cation dopes them, and they have no carriers. A learned potential cooled each from a melt, at 30 K/ps from 1,900 to 700 K, at no pressure. Its cations began mixed at random, and cells so small can't show whether they would separate. r²SCAN relaxed the cells to zero pressure, though a cube keeps a shear stress, mostly of 1 to 2 GPa, and aged them: it put a vacancy (neutral, and +2) or a proton at each O, or a hydride beside each metal atom, relaxed, undid that and relaxed again, and kept forms that were over 0.04 eV lower with no O–O or metal–metal bond. A wider search can still find lower ones. A sputtered or ALD film isn't made so, and its structure may differ.", "known_errors": "The following tests are of the same methods in amorphous In–Ga–Zn oxides, and not in this film. In six cells of different compositions, r²SCAN's search for the proton went on with more starts at every O and about 70% more hops, which lowered the lowest site in one, by 0.06 eV. An anneal by a learned potential, of 32 ps at up to 900 K, then led to a deeper site in two, by 0.12 and 0.18 eV (9 and 15% of the long-range barrier), or in all six, by up to 0.5, if changes that span the cell count. None of those cells was of lowered density. Some of a site's depth in a hybrid may be a gain of the film's that r²SCAN lacks. The remaining tests were of defects at single sites in such films. Forms in five compositions were relaxed again in cells eight times as large, in r²SCAN at the lower cutoff and with no new search. Some bare vacancies then gave their electrons to the band, and fell by 0.4 to 1.5 eV (30% of r²SCAN's gap or more), so the small cell can hold forms that a film wouldn't. They were all three neutral ones whose filled level lay within 0.3 eV of the conduction edge, three of 13 from there to 0.7, and seven of nine at +1 within 0.6, but none of 13 deeper forms. With electrons kept at the defect, 39 levels moved by 0.05 eV (root mean square; 4% of that gap), and 81 formation energies by 0.06, but 20 others, in which more than five atoms move over 0.5 Å, by 0.18 (15%). At the same structures, 16 r²SCAN levels differed in VASP by 0.04 eV, and 40 formation energies by 0.07 (root mean squares; 3 and 5% of the gap). From each method's conduction edge, 29 levels lay on average 0.57 eV higher in r²SCAN than in the RPA with G₀W₀'s edge, and 0.40 higher in HSE06 (19 and 14% of G₀W₀'s gap). DD-PBE0's and HISS's differed from the RPA's by 2 and 5% of it (root mean squares), though their gaps are 17% wider. Those tests were made before the hydroxyl was searched at −1. With about twice the starts its energy stayed within 0.05 eV at 17 of 24 sites, fell at six, by up to 0.3 eV (about 25% of r²SCAN's gap), and rose at one, by 0.4. A site then also starts from the whole cell's other minima, which lowered about one in eight, by a median of 0.3 eV and up to 1.2. Others may be missed by as much. In cells eight times as large, 20 forms with two electrons trapped beside one H were relaxed again too. Five of the nine whose filled level lay over r²SCAN's conduction edge or within 0.3 eV of it gave them to the band, but none of 11 deeper ones. With their electrons kept, their levels moved by 0.05 eV (root mean square; 3% of r²SCAN's gap). With the hydroxyl, 13 r²SCAN levels differed in VASP by 0.02 eV (2% of the gap), and 11 lay on average 0.57 eV over the RPA's, HSE06's 0.36 over, DD-PBE0's 0.04 under and HISS's 0.06 over (19, 12, 1 and 2% of G₀W₀'s gap). The correction for images puts its whole charge at the H, which by a model of two point charges lowers its level by about 0.02 eV.", "lab_check": "Nothing that this method gives for defects in this film has been checked against measurements. Against six measured amorphous oxides with Sn or Mg, HSE06's gaps were on average 31% too narrow, and HISS's and DD-PBE0's 12 and 15% off (root mean squares). What follows is of the same method in oxides of In, Ga and Zn alone. We found no measured thermodynamic level or formation energy of this defect in an amorphous film, so those and their trends with composition are unchecked. r²SCAN and HSE06 make H a shallow donor in crystalline ZnO, In₂O₃ and β-Ga₂O₃, as H or muonium is observed to be, while DD-PBE0 and HISS put its (+1/−1) level 0.3 eV under β-Ga₂O₃'s conduction edge. In dense amorphous InGaZnO₄ each method makes the lowest H⁺ stabler than the lowest H⁻ up to the conduction edge, in all eight cells, and in HSE06 no neutral atom was stable at any of 58 sites, as measured carriers and muons imply. A hydroxyl beside two trapped electrons, which was searched after that check, is stabler than the cell's lowest H⁺ at the edge in one of them in DD-PBE0 and HISS, and in none in r²SCAN or HSE06. With no bar set, H⁻'s filled level there (at the 50 or so sites where it stood out from the valence band) was on average 27% shallower in HSE06 than a measured state that grows with H but may be OH's, and 3 to 6% deeper in HISS and DD-PBE0. Five of hydrogen's harmonic wavenumbers in crystalline ZnO and In₂O₃ were 5.3% from measured ones in r²SCAN (root mean square, with the stretches' anharmonicity taken out), which just misses our bar of 5%. HSE06's gap of amorphous InGaZnO₄ is 21% under measured ones, and DD-PBE0's and HISS's are 8 to 9% over.", "cell": {"name": "cell 3", "atoms": "In22 Ga22 Mg22 O88", "side_Å": 12.36, "film's_density_g/cm³": 5.2, "defects_per_cm³": "5e+20"}, "table_in_r²SCAN": {"columns": "the O and its metals; and at its lowest minimum, H's distances to that O and to the next in Å, the furthest move of an atom of the film in Å, and the energy. Energies are in eV, over the table's lowest.", "rows": ["66 In2GaMg 0.986 1.84 1.2 1.27", "67 InGaMg2 0.981 1.99 1.1 0.91", "68 In4 1.004 1.62 0.7 0.47", "69 In2GaMg 0.987 1.76 1.6 1.26", "70 In2GaMg 1.023 1.49 1.3 1.28", "71 InGaMg 0.997 1.74 0.5 1.05", "72 InGaMg 1.015 1.61 0.8 0.85", "73 InGaMg2 0.980 1.97 0.6 0.99", "74 InGa2Mg 1.001 1.73 0.2 0.78", "75 InGa2Mg 0.992 1.80 0.6 1.17", "76 InGa2 0.984 1.97 0.6 1.19", "77 GaMg3 0.996 1.67 1.1 1.01", "78 InMg3 0.999 1.66 0.4 0.90", "79 In3 0.969 2.35 0.3 1.26", "80 In3 0.982 1.85 0.3 0.49", "82 InGa2Mg 0.976 2.14 1.4 1.01", "83 In2GaMg 0.988 1.72 0.6 1.01", "84 Ga2Mg2 0.973 2.07 0.3 1.50", "85 In2GaMg 1.016 1.58 0.5 1.22", "86 InGaMg2 0.992 1.63 0.3 1.48", "87 In2Mg 0.974 2.09 0.6 0.92", "88 In2Mg 0.977 1.99 0.5 0.46", "89 In3Mg 1.026 1.67 0.7 1.00", "90 InGaMg 1.022 1.59 0.5 0.79", "91 In2Mg 1.010 1.62 0.6 0.59", "93 In2Mg2 1.017 1.59 0.4 0.74", "94 In2Ga 1.024 1.62 0.3 0.89", "95 In3Ga 1.036 1.56 0.7 0.76", "96 Ga2Mg2 1.051 1.51 0.6 1.43", "97 In2Ga 0.993 1.79 0.9 0.95", "98 InGaMg2 0.970 2.53 0.5 0.82", "99 InGaMg2 0.981 2.10 0.3 0.98", "100 InGaMg 0.971 2.07 0.9 1.21", "101 Ga2Mg 0.993 1.77 0.9 0.94", "102 In3Mg 0.983 1.83 0.6 1.15", "103 InGa2Mg 0.978 1.83 0.4 1.47", "104 Ga2Mg2 0.979 1.93 0.9 0.99", "105 In3Mg 1.007 1.59 0.6 1.15", "106 In2GaMg 1.000 1.73 0.5 1.73", "107 InGaMg 0.974 2.00 0.9 0.53", "108 InGa2 1.022 1.53 1.2 0.87", "109 In2Mg2 0.993 1.72 0.6 0.66", "110 In2Ga 0.987 1.83 0.6 0.87", "111 In3Mg2 0.982 1.85 1.4 1.08", "112 InGaMg2 0.987 1.72 1.4 0.64", "113 In2Mg3 0.968 2.53 0.4 0.97", "114 GaMg4 0.989 1.67 0.6 0.52", "115 InGaMg2 0.972 1.86 0.8 1.05", "116 Ga2Mg2 0.978 1.77 0.8 0.77", "117 InGa2Mg 0.987 1.98 0.8 1.74", "118 In2Ga 0.991 1.84 0.6 1.06", "119 InMg2 0.998 1.73 1.0 0.05", "120 InGaMg2 0.995 1.69 0.5 1.10", "121 InGaMg2 1.004 1.76 0.8 1.47", "122 In2Mg2 1.005 1.59 0.4 1.04", "123 Ga2Mg2 1.024 1.60 0.3 1.28", "124 In2Mg 0.989 1.93 0.8 1.24", "125 InGaMg2 0.979 1.72 0.4 1.31", "126 Ga2Mg 1.000 1.69 0.9 0.69", "127 In3Ga 0.973 2.05 0.6 1.44", "128 In3Mg 0.975 1.93 1.4 0.63", "129 In2Ga 1.009 1.67 0.7 0.89", "130 In2GaMg 1.032 1.51 0.5 1.36", "131 Ga2Mg 1.001 1.79 0.6 0.98", "132 Ga2Mg 1.023 1.59 0.9 0.79", "133 In3Ga 1.008 1.57 0.5 1.12", "134 In2GaMg 1.021 1.61 1.1 1.29", "135 Ga2Mg2 1.048 1.48 0.5 1.31", "136 InGa2Mg 0.979 2.09 0.8 1.08", "137 InGaMg2 0.990 1.73 0.5 0.83", "138 Ga2Mg3 1.029 1.51 0.4 0.96", "139 InGaMg2 1.012 1.56 0.7 1.03", "140 InGaMg 1.003 1.77 0.3 1.18", "141 InGa2Mg 1.028 1.58 0.9 0.82", "142 InGa2Mg 1.041 1.46 0.9 0.95", "143 Ga3Mg 0.967 2.08 0.5 1.23", "144 In2Ga 1.000 1.82 0.9 1.15", "145 In2Mg2 0.969 2.19 0.5 0.96", "146 Ga3Mg 0.988 1.86 0.3 1.21", "147 Ga2Mg2 0.993 1.77 0.5 0.84", "148 In3Ga 0.988 1.79 0.6 0.95", "149 InGaMg2 0.976 1.93 0.3 1.81", "150 In2Mg2 0.982 1.90 1.0 0.00", "151 InGaMg2 1.001 1.79 0.5 1.78", "152 InGaMg 0.974 2.11 0.2 1.39", "153 GaMg3 0.985 2.05 0.8 0.67"], "mean_eV": 1.02, "standard_deviation_eV": 0.33, "mean_by_metals_eV": {"In2Mg2": "0.68 at 5 sites", "In2Mg": "0.80 at 4 sites", "Ga2Mg": "0.85 at 4 sites", "In2Ga": "0.97 at 6 sites", "In3Mg": "0.98 at 4 sites", "InGaMg": "1.00 at 7 sites", "In3Ga": "1.06 at 4 sites", "InGa2Mg": "1.13 at 8 sites", "InGaMg2": "1.16 at 14 sites", "Ga2Mg2": "1.16 at 7 sites", "In2GaMg": "1.30 at 8 sites"}}, "O_on_which_no_minimum_was_kept": {"Ga3Mg": 1, "InGaMg2": 1}, "cell's_gap_eV": {"r²SCAN": 1.84, "HSE06": 2.85, "DD-PBE0": 4.04, "HISS": 3.78, "HSE06, relaxed": 2.89}, "lowest_at_charge_+1": [{"site": "O 150 (In2Mg2)", "its_metals_in_the_perfect_film_(and_how_many_O_each_has)": "Mg at 2.06 Å (5 O), In at 2.11 Å (5 O), Mg at 2.30 Å (6 O), In at 2.30 Å (5 O)", "hydrogen_is": "a hydroxyl", "hydrogen": [{"nearest_O_Å": 0.982, "next_O_Å": 1.9, "between_those_O_Å": 2.68, "nearest_O's_metals": "Mg at 2.10 Å (5 O), In at 2.12 Å (6 O), Mg at 2.34 Å (5 O)", "Bader_charge_e": 0.59}], "H's_wavenumbers_cm⁻¹": [3418, 1003, 766], "film's_change": {"furthest_move": "In by 0.99 Å", "move_over_0.5_Å": "1 In and 1 O", "bonds_broken": "1 In–O", "bonds_made": "2 In–O"}, "atoms_within_3.5_Å_xyz": "H 0.00 0.00 0.00; O -0.74 -0.30 -0.56; O 0.58 1.68 0.68; Mg -0.59 2.00 -0.97; In -2.30 -0.53 0.86; O -0.17 -1.65 1.95; Mg -0.57 -1.96 -1.84; In 1.90 -1.26 1.73; O 1.30 -1.55 -2.42; O 0.64 1.82 -2.50; O -2.39 1.82 1.03; Mg -0.67 2.27 2.12; Ga 0.91 0.11 -3.13; O 3.19 -1.07 0.08; O -0.33 -3.38 -0.49; In 2.63 1.97 1.01", "formation_energy_eV": {"r²SCAN": -0.9, "HSE06": -0.65, "DD-PBE0": -0.16, "HISS": -0.3, "HSE06, relaxed": -0.6}}, {"site": "O 119 (InMg2)", "its_metals_in_the_perfect_film_(and_how_many_O_each_has)": "Mg at 1.96 Å (5 O), Mg at 1.97 Å (6 O), In at 2.06 Å (5 O)", "hydrogen_is": "a hydroxyl", "hydrogen": [{"nearest_O_Å": 0.998, "next_O_Å": 1.74, "between_those_O_Å": 2.62, "nearest_O's_metals": "Mg at 2.08 Å (5 O), Mg at 2.16 Å (5 O), In at 2.21 Å (5 O)", "Bader_charge_e": 0.59}], "H's_wavenumbers_cm⁻¹": [3102, 1086, 990], "film's_change": {"furthest_move": "In by 0.97 Å", "move_over_0.5_Å": "1 In and 1 O", "bonds_broken": "1 In–O", "bonds_made": "2 In–O"}, "atoms_within_3.5_Å_xyz": "H 0.00 0.00 0.00; O 0.24 0.93 0.26; O -1.04 -0.97 -1.01; Mg -1.03 1.16 -1.48; Mg -1.08 1.55 1.75; In 2.40 1.19 0.58; In -2.50 -1.34 0.37; In 1.55 -2.08 1.26; O -0.51 -2.45 1.54; O -2.71 1.12 0.59; O 2.24 -0.24 2.12; O 0.31 1.06 -2.94; O -0.39 0.14 3.20; O 2.85 -1.86 -0.37", "formation_energy_eV": {"r²SCAN": -0.84, "HSE06": -0.61, "DD-PBE0": -0.12, "HISS": -0.25, "HSE06, relaxed": -0.56}}], "lowest_H⁻_at_charge_−1,_from_149_starts": [{"hydrogen_is": "H on metal", "hydrogen": [{"nearest_O_Å": 2.484, "its_metals": "In at 1.80 Å (4 O), Mg at 2.00 Å (5 O)", "Bader_charge_e": -0.56}], "H's_wavenumbers_cm⁻¹": [1720, 663, 488], "film's_change": {"furthest_move": "In by 0.58 Å", "move_over_0.5_Å": "1 In and 1 O", "bonds_broken": "1 In–O", "bonds_made": "2 In–O"}, "atoms_within_3.5_Å_xyz": "H 0.00 0.00 0.00; In 0.93 -0.47 -1.47; Mg -0.24 0.93 1.75; O -1.97 -0.29 1.48; O 1.57 1.59 -1.66; Ga -1.52 -2.11 1.31; O 0.39 -2.45 -1.56; O -0.61 2.81 0.93; In -3.01 -0.16 -0.33; O 2.90 -0.72 -0.57; O -2.31 1.71 -1.06; O 2.08 1.49 1.70; O 0.57 -0.46 3.04; Mg 0.57 3.04 -0.67; O 0.09 -3.01 1.28; O -2.32 -2.30 -0.36; O -0.30 -0.55 -3.32", "formation_energy_eV": {"r²SCAN": 0.55, "HSE06": 0.5, "DD-PBE0": 0.03, "HISS": 0.21, "HSE06, relaxed": 0.45}}, {"hydrogen_is": "H on metal", "hydrogen": [{"nearest_O_Å": 2.631, "its_metals": "In at 1.85 Å (5 O), Mg at 2.12 Å (5 O)", "Bader_charge_e": -0.55}], "H's_wavenumbers_cm⁻¹": [1507, 769, 676], "film's_change": {"furthest_move": "O by 0.46 Å", "bonds_made": "1 In–O"}, "atoms_within_3.5_Å_xyz": "H 0.00 0.00 0.00; In 0.55 1.77 0.05; Mg -0.46 -1.60 1.31; O -0.97 1.90 1.54; Ga -2.35 1.09 0.43; O -2.45 -0.72 0.76; O 1.63 -1.37 1.61; O -0.21 -2.49 -0.96; O -1.71 1.86 -1.10; O 1.28 1.48 -1.94; In -0.64 0.77 -2.61; O 2.54 1.23 0.69; Ga 2.63 -1.96 0.16; Ga 2.39 0.21 2.28; Mg 3.10 0.38 -1.17; O 2.51 -1.50 -1.66; O -2.22 -0.77 -2.42; Ga -1.96 -2.40 -1.48; Mg 0.95 -2.21 -2.52; O -1.15 -0.94 3.17", "formation_energy_eV": {"r²SCAN": 0.57, "HSE06": 0.48, "DD-PBE0": -0.01, "HISS": 0.17, "HSE06, relaxed": 0.44}}], "level_(+1/−1)_with_H⁻_alone_at_−1,_from_the_conduction_edge_eV": {"r²SCAN": 0.72, "HSE06": 0.57, "DD-PBE0": 0.08, "HISS": 0.24, "HSE06, relaxed": 0.52}, "methods_agree_on_its_sign": true, "lowest_hydroxyls_beside_two_trapped_electrons_at_charge_−1,_from_208_starts": [{"hydrogen_is": "a hydroxyl", "hydrogen": [{"nearest_O_Å": 1.02, "next_O_Å": 1.6, "between_those_O_Å": 2.61, "nearest_O's_metals": "Mg at 2.11 Å (5 O), In at 2.18 Å (6 O), In at 2.40 Å (6 O)", "Bader_charge_e": 0.63}], "trapped_electrons": {"of_the_highest_filled_level": "In with 3 O has 35% (and gains 1.15 e), Mg with 5 O has 6% (and gains 0.02 e)", "closest_of_those_metals": "In–Mg at 2.94 Å, against 4.30 in the perfect film"}, "H's_wavenumbers_cm⁻¹": [2678, 1179, 1124], "film's_change": {"furthest_move": "In by 1.36 Å", "move_over_0.5_Å": "1 In, 4 O and 1 Ga", "bonds_broken": "3 In–O and 1 Ga–O", "bonds_made": "3 In–O and 2 Ga–O"}, "atoms_within_3.5_Å_xyz": "H 0.00 0.00 0.00; O 0.72 0.15 -0.71; O -1.29 -0.18 0.94; O 0.82 -1.97 1.09; In -0.65 0.73 -2.32; Mg 2.37 0.81 0.41; In 1.06 -2.21 -0.95; O 1.06 1.25 2.19; Mg -0.60 -1.55 2.28; In -1.16 1.68 1.99; O -2.61 1.10 -1.51; O -0.49 -1.75 -2.66; In -3.26 -0.20 0.30; O -0.69 2.88 -1.77", "formation_energy_eV": {"r²SCAN": -0.04, "HSE06": -0.15, "DD-PBE0": -0.55, "HISS": -0.2, "HSE06, relaxed": -0.19}, "notes": ["The film doesn't go back once this form is undone, but in r²SCAN stays 0.27 eV over where it began, which could hide a gain of its own."]}, {"hydrogen_is": "a hydroxyl", "hydrogen": [{"nearest_O_Å": 0.988, "next_O_Å": 1.8, "between_those_O_Å": 2.69, "nearest_O's_metals": "Mg at 2.07 Å (5 O), In at 2.11 Å (5 O), Mg at 2.62 Å (6 O)", "Bader_charge_e": 0.6}], "trapped_electrons": {"of_the_highest_filled_level": "In with 4 O has 21% (and gains 0.67 e), Ga with 4 O has 17% (and gains 0.48 e)", "closest_of_those_metals": "In–Ga at 2.61 Å, against 3.46 in the perfect film"}, "H's_wavenumbers_cm⁻¹": [3235, 1025, 803], "film's_change": {"furthest_move": "O by 1.53 Å", "move_over_0.5_Å": "3 O, 2 In and 2 Mg", "bonds_broken": "3 In–O and 2 Mg–O", "bonds_made": "2 In–O, 1 Ga–O and 2 Mg–O"}, "atoms_within_3.5_Å_xyz": "H 0.00 0.00 0.00; O -0.68 -0.51 -0.50; O 0.59 1.59 0.60; Mg -0.56 2.06 -0.99; In -2.11 -1.28 0.85; In 1.76 -1.19 1.65; Mg -0.51 -2.01 -1.92; Mg -0.82 1.81 2.09; O -1.92 -0.03 2.50; O 0.65 1.78 -2.57; O 1.35 -1.58 -2.52; O 3.13 -1.09 0.01; Ga -0.35 -0.98 3.19; Ga 0.84 0.06 -3.25; In 2.64 1.97 0.90; O -0.57 -3.38 -0.46; O -2.27 2.48 0.86", "formation_energy_eV": {"r²SCAN": 0.14, "HSE06": 0.03, "DD-PBE0": -0.4, "HISS": -0.12, "HSE06, relaxed": -0.06}, "notes": ["The film doesn't go back once this form is undone, but in r²SCAN stays 0.58 eV over where it began, which could hide a gain of its own."]}], "that_level_with_the_lower_of_H⁻_and_a_hydroxyl_beside_two_trapped_electrons_eV": {"r²SCAN": 0.43, "HSE06": 0.25, "DD-PBE0": -0.19, "HISS": 0.05, "HSE06, relaxed": 0.21}, "methods_agree_on_that_one's_sign": false, "notes": ["The defect was undone at 64 minima of charge +1, and the film gained under 0.05 eV at each."], "run_times": ["rough r²SCAN relaxations of a search, in our DFT code, 129 runs (154 to 155 atoms): 71 to 3,201 s each on 4 vCPUs (AMD EPYC, AMD EPYC 9755, Intel Xeon).", "r²SCAN single points at the search's sites, with the search for lower states, in our DFT code, 4 runs (155 atoms): 53 to 80 s each on one H100.", "r²SCAN relaxation and single point, in our DFT code, 10 runs (154 to 155 atoms): 131 to 308 s each on 8 vCPUs (AMD EPYC, AMD EPYC 9755, Intel Xeon).", "single points in HSE06, DD-PBE0, HISS, with the search for lower states, in our DFT code, 21 runs (154 to 155 atoms): 36 to 80 s each on one H100.", "HSE06 relaxation and single point, in our DFT code, 7 runs (154 to 155 atoms): 20 to 28 s each on one H100.", "single points in r²SCAN, HSE06, DD-PBE0, HISS, with the search for lower states, in our DFT code (154 atoms): 2,891 s on 32 vCPUs (Intel Xeon).", "single points in HSE06, with the search for lower states, in our DFT code (154 atoms): 749 s on 32 vCPUs (AMD EPYC).", "the whole cell's rough r²SCAN force constants, by finite differences, in our DFT code, 17 runs (155 atoms): 108 to 169 s each on one H100.", "r²SCAN saddle search and single point, in our DFT code, 14 runs (155 atoms): 167 to 790 s each on 8 vCPUs (AMD EPYC, AMD EPYC 9755, Intel Xeon).", "HSE06 saddle search and single point, in our DFT code, 14 runs (155 atoms): 27 to 56 s each on one H100.", "the molecule H₂ in each method, in our DFT code (2 atoms): 104 s on 8 vCPUs (AMD EPYC).", "r²SCAN force constants by finite differences, in our DFT code, 7 runs (155 atoms): 158 to 855 s each on 8 vCPUs (AMD EPYC, AMD EPYC 9755, Intel Xeon).", "single points in HSE06, DD-PBE0, HISS, with the search for lower states, in our DFT code (155 atoms): 853 s on 16 vCPUs (AMD EPYC).", "HSE06 relaxation and single point, in our DFT code (155 atoms): 683 s on 16 vCPUs (AMD EPYC)."]}